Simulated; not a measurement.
{"formula": "Pd(NO3)2", "space_group": "P2_1/c", "property": "Seebeck coefficient against doping and temperature", "of": {"carriers": "holes"}, "method": {"name": "Boltzmann equation at a constant relaxation time, on HSE06's bands with spin–orbit coupling, as our own script fitted them to its levels and r²SCAN's", "program": "The DFT code and BoltzTraP2 26.3.1", "known_error": "In our only tests with gaps over 1 eV in r²SCAN, on three oxides and TiCoSb, whose gaps reach 2.2 eV, it fell short of all 14 measured coefficients, typically by a third."}, "notes": ["BoltzTraP2 interpolated the bands from 219 k-points that symmetry leaves distinct, and misses further points near the edges by about 1 meV.", "Each mass is that of one parabolic band with as many holes and the same conductivity or Seebeck coefficient.", "The values without an axis are for grains of all orientations side by side. In so low a symmetry the axes are the conductivity's principal ones, which are found anew at each doping and temperature.", "While one sign of carrier conducts, the coefficient depends on how the relaxation time changes with energy, and not on its length. The second set of values has scattering in proportion to the density of states, which in doped crystals missed measurements by more, nearly always falling short, and sometimes had the wrong sign.", "Doping only moves the Fermi level in the static crystal's bands, which is crude at 10²¹ per cm³. Phonon drag and polarons are left out, and whether the crystal can be so doped or so heated isn't calculated.", "The remaining notes are on the crystal's structure and ground state.", "In our tests on compounds of Rh, Ir, Pd, Pt or Au with oxygen or a halogen, the gap in r²SCAN+rVV10 was typically 30 to 50% narrower than HSE06's, which may itself be too wide."], "caution": "Some of these results are doubtful; see the notes after them.", "structure": {"cell": {"a": 4.61, "b": 5.93, "c": 8.138, "beta": 108.53}, "sites": [["Pd", "2a", 0, 0, 0], ["N", "4e", 0.2939, 0.1848, 0.328], ["O", "4e", 0.031, 0.1935, 0.2099], ["O", "4e", 0.3315, 0.1919, 0.9614], ["O", "4e", 0.5015, 0.0684, 0.3171]], "relaxed_in": "r²SCAN+rVV10", "starting_structure": "a calculated one from the Materials Project"}, "values": {"net_doping_per_cm3": [1e+18, 1e+19, 1e+20, 1e+21], "seebeck_coefficient_microvolt_per_K": {"300 K": [731, 533, 335, 142], "600 K": [785, 587, 388, 188], "900 K": [809, 610, 412, 211]}, "seebeck_coefficient_with_scattering_by_density_of_states_microvolt_per_K": {"300 K": [703, 505, 310, 133], "600 K": [770, 572, 373, 176], "900 K": [797, 598, 400, 200]}, "seebeck_coefficient_by_axis_microvolt_per_K": {"best conducting": {"300 K": [731, 532, 335, 141], "600 K": [783, 584, 386, 185], "900 K": [805, 607, 408, 207]}, "second": {"300 K": [736, 537, 339, 144], "600 K": [786, 588, 389, 189], "900 K": [808, 609, 411, 209]}, "third": {"300 K": [713, 514, 318, 136], "600 K": [802, 604, 406, 217], "900 K": [848, 650, 452, 256]}}, "conductivity_over_relaxation_time_1e18_per_ohm_m_s": {"300 K": [0.0068, 0.068, 0.68, 6.8], "600 K": [0.0064, 0.064, 0.64, 6.2], "900 K": [0.0057, 0.057, 0.56, 5.4]}, "conductivity_over_relaxation_time_by_axis_1e18_per_ohm_m_s": {"best conducting": {"300 K": [0.013, 0.13, 1.3, 13], "600 K": [0.012, 0.12, 1.2, 11], "900 K": [0.01, 0.1, 1.0, 9.7]}, "second": {"300 K": [0.0068, 0.068, 0.68, 7.0], "600 K": [0.0066, 0.066, 0.66, 6.4], "900 K": [0.0058, 0.058, 0.58, 5.6]}, "third": {"300 K": [0.0011, 0.011, 0.11, 0.95], "600 K": [0.001, 0.01, 0.1, 0.98], "900 K": [0.001, 0.01, 0.1, 1.0]}}, "fermi_level_below_the_valence_band_top_eV": {"300 K": [-0.16, -0.1, -0.03, 0.04], "600 K": [-0.36, -0.24, -0.12, 0.01], "900 K": [-0.58, -0.4, -0.22, -0.03]}, "conductivity_mass_in_electron_masses": {"300 K": [4.1, 4.1, 4.1, 4.1], "600 K": [4.4, 4.4, 4.4, 4.5], "900 K": [5.0, 5.0, 5.0, 5.2]}, "seebeck_mass_in_electron_masses": {"300 K": [6.3, 6.3, 6.3, 5.6], "600 K": [4.8, 4.8, 4.7, 4.3], "900 K": [3.8, 3.8, 3.8, 3.5]}, "highest_power_factor_over_relaxation_time_1e10_W_per_m_K2_s": {"300 K": 14, "600 K": 22, "900 K": 24}, "doping_at_that_power_factor_per_cm3": {"300 K": 8e+20, "600 K": 1e+21, "900 K": 1e+21}, "seebeck_coefficient_at_that_power_factor_microvolt_per_K": {"300 K": 164, "600 K": 188, "900 K": 211}, "gap_of_these_bands_eV": 3.54}, "ground_state": {"method": "r²SCAN+rVV10", "program": "dft", "energy_above_hull_meV_per_atom": 0, "magnetic_order": "none"}, "notes_on_the_results": {"notes": ["The bands are r²SCAN's, corrected by a fit to HSE06's own levels at 41 k-points. Near the edges the fit misses a point that is left out of it by about 2 meV, on average.", "The bands have a gap of 3.54 eV, against a gap of 1.83 eV in r²SCAN with spin–orbit coupling.", "Within 0.3 eV of their top, the valence bands have maxima at Γ (one valley), at the zone-boundary point k = (0, 0, 0.5) (one valley, 0.22 eV lower) and at the zone-boundary point k = (0, 0.5, 0) (one valley, 0.22 eV lower). Here k is in the reciprocal axes of the conventional cell. Valleys with a barrier of under 15 meV between them count as one.", "The highest power factor is sought among the dopings of 10¹⁷ to 10²¹ per cm³ that give the coefficient the carriers' own sign, and leave the Fermi level within 0.5 eV of the gap. At 600 and 900 K it is still rising at one of those limits."]}, "run_times": {"this_property": ["r²SCAN single point (18 atoms, 54 k-points): 7 s on 4 vCPUs (AMD EPYC).", "r²SCAN single point (18 atoms, 200 k-points): 8 s on 16 vCPUs (AMD EPYC).", "r²SCAN single point with band energies (18 atoms, 54 k-points, bands at 101 k-points): 7 s on 16 vCPUs (AMD EPYC).", "r²SCAN single point with band energies (18 atoms, 54 k-points, bands at 11 k-points): 6 s on 4 vCPUs (AMD EPYC).", "r²SCAN+SOC single point with band energies, 5 runs (18 atoms, 54 k-points): from 13 s (bands at 10 k-points) to 46 s (bands at 96 k-points) on 16 vCPUs (AMD EPYC), summing to 2.4 min.", "Gaussian-process model of a hybrid's correction to the bands, 3 runs: 1 s each on 4 vCPUs (Intel Xeon), summing to 3 s.", "HSE06+SOC single point with band energies, 2 runs (18 atoms, 24 k-points, light settings): 98 s (bands at 12 k-points) and 1.8 min (bands at 18 k-points) on 16 vCPUs (AMD EPYC).", "BoltzTraP2, band interpolation and Boltzmann transport (18 atoms, 11 bands, 219 irreducible k-points): 5 s on 4 vCPUs (AMD EPYC).", "BoltzTraP2, band interpolation and search for valleys (18 atoms, 11 bands, 219 irreducible k-points): 2 s on 4 vCPUs (Intel Xeon).", "Together these used 98 vCPU-minutes."]}}